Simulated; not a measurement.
{"formula": "NaCoRuCl6", "space_group": "C2", "property": "altermagnetism and spin splitting", "method": {"name": "r²SCAN+U (U = 2.3 eV on Co)", "program": "dft", "known_error": "Its classing of a given order agreed with a second analysis for all 137 antiferromagnets in our tests, so it is as sure as the calculated order and structure."}, "notes": ["These values belong to the calculated collinear order, which may well not be the real one, and another order would have others.", "The remaining notes are on the crystal's structure and ground state.", "The crystal's structure is within 0.1 Å of space group P312.", "r²SCAN+U can choose the wrong magnetic order, or give one to a crystal that really has none.", "With a U, an order of the d orbitals can distort a crystal far more than it really does."], "caution": "The crystal's structure or ground state is in some doubt; see the notes after the results.", "structure": {"cell": {"a": 6.244, "b": 10.713, "c": 6.134, "beta": 90.52}, "sites": [["Na", "2a", 0, 0, 0], ["Co", "2b", 0, 0.6714, 0.5], ["Ru", "2b", 0, 0.334, 0.5], ["Cl", "4c", 0.1365, 0.4986, 0.7231], ["Cl", "4c", 0.1713, 0.1863, 0.7215], ["Cl", "4c", 0.1858, 0.8249, 0.7211]], "relaxed_in": "r²SCAN+U (U = 2.3 eV on Co)", "starting_structure": "a calculated one from the Alexandria database"}, "values": {"is_altermagnet": false, "largest_spin_moment_within_a_sphere_μB": 2.67}, "ground_state": {"method": "r²SCAN+U", "program": "dft", "energy_above_hull_meV_per_atom": 14, "magnetic_order": "antiferromagnetic"}, "notes_on_the_results": {"notes": ["In the calculated order, spins are parallel out to 3.58 Å, and opposed in all of the Co–Ru pairs at 3.61 Å. The real crystal's pattern can be another.", "It isn't an altermagnet, since a translation takes one spin's atoms to the other's, which makes the two spins' bands the same at every k-point. None of the orders that were searched is one.", "The remaining notes are on the crystal's structure and ground state.", "The crystal's relaxation began in space group P312 with 9 atoms in the primitive cell, and didn't keep that symmetry.", "The crystal has moments on Ru, which has no U, and in our tests on such compounds the gap in r²SCAN+U was typically a third of HSE06's.", "The ground state leaves out spin–orbit coupling, which is strong on Ru, and can change or remove the moments, and with them the order and any gap."]}}